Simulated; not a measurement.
{"formula": "As2Se3", "space_group": "C2/m", "property": "a dopant's or impurity's charge states, levels and formation energy", "of": {"defect": "interstitial Ag"}, "series": ["Guests between the atoms in As2Se3 (C2/m)", "Ag between the atoms in different crystals"], "results": {"r²SCAN+rVV10": {"method": {"name": "r²SCAN+rVV10 supercell at one k-point, searched from several starting structures in PBEsol, with more supplied afterwards, corrected for its size, and set against HSE06's band edges, with the energies of the states that are stable or nearly so from a larger supercell of 100 atoms at four k-points", "program": "VASP 6.6.1 for the supercells and the alignment of the band edges, and our DFT code for the host's permittivities, gap in HSE06 and competing phases, with our own scripts for the search, the relaxations and the size correction", "known_error": "As it's run here, against 10 measured levels of interstitials (all in Si or Ge), this method was 0.08 eV off on average, or 7% of the gap (18% at worst), where guessing mid-gap is 27% off. Any that it didn't find in the gap (2) count as at its edge. That passed our mark. As it's run here, against 33 measured levels of 4d and 5d metals on a site (21 in Si or Ge), this method was 0.18 eV off on average, or 14% of the gap (35% at worst), and mostly too high, where guessing mid-gap is 26% off. Any that it didn't find in the gap (5) count as at its edge. That passed our mark. For impurities of all sorts it missed our pass mark in Ge, since it lacked over a fifth of the levels and it often mistook the change from one guest to another: 29 levels were 24% of the gap off on average, and mostly too high. The tests of the method as it's run here weren't blind: the calculation, and our rules for which values count, were refined after results on those cases had been seen, though nothing was fitted to them. Formation energies were checked only for 8 interstitial 3d metals in Si, and were 0.43 eV (16%) from measured ones on average, and mostly too low.", "formation_energies": "They are VASP's, all lowered by 0.02 eV, which is our DFT code's difference from it on single points at a charge of +1, each with its own elements. That is because VASP's PAW files here are lighter."}, "values": {"host_band_gap_in_HSE06_eV": 1.06, "stable_charges": [1, -3], "further_charges_may_be_stable": true, "transition_levels": [{"charges": "+1/-3", "above_valence_band_eV": 0.81, "below_conduction_band_eV": 0.25}], "formation_energy_with_fermi_level_at_valence_band_top_eV": {"+1": 0.06, "-1": 1.72, "-2": 3.02, "-3": 3.31}, "formation_energy_with_fermi_level_in_mid_gap_eV": 0.59, "growth_for_these_energies": {"favours_the_defect": "most", "chemical_potentials_from_elements_at_0_K_eV": {"Ag": -0.16}, "in_equilibrium_with": ["elemental As", "solid AgAsSe₂ (structure by analogy)"]}}, "bader_charges": {"method": "Bader's partition of r²SCAN+rVV10's density in our DFT code, on VASP's structures and spins, in units of e. They are usually much smaller than formal charges.", "by_the_cell's_charge": {"+1": {"guest": 0.41, "nearest_neighbours": [{"element": "As", "count": 2, "mean_charge": 0.64, "in_the_perfect_crystal": 0.66}, {"element": "Se", "count": 6, "mean_charge": -0.42, "in_the_perfect_crystal": -0.39}]}, "−3": {"guest": 0.28, "nearest_neighbours": [{"element": "As", "count": 1, "mean_charge": 0.51, "in_the_perfect_crystal": 0.54}, {"element": "Se", "count": 4, "mean_charge": -0.49, "in_the_perfect_crystal": -0.38}]}}}, "second_code": {"method": "Our DFT code repeated the stable states in r²SCAN+rVV10 as single points on VASP's structures and spins, with its own PAW files and its own energies of the elements. It then searched each for a lower electronic state, with the spin free and the atoms held. The structures, the band edges, any change in a larger supercell and any hydrogen-like estimate are taken from the first calculation, so those aren't checked.", "levels_above_valence_band": {"(+1/−3)": {"VASP_eV": 0.81, "dft_eV": 0.81, "difference_as_percent_of_the_gap": -0.1}}, "formation_energy_from_the_elements_in_mid_gap": {"VASP_eV": 0.46, "dft_eV": 0.43, "difference_as_percent": -4.8}, "search_by_charge": {"+1": "It found no state more than 0.05 eV lower.", "−3": "It found no state more than 0.05 eV lower."}}}, "HSE06": {"method": {"name": "HSE06 supercell at one k-point, with the atoms relaxed from where r²SCAN+rVV10 left them after a search in PBEsol, and corrected for its size, with r²SCAN+rVV10's changes of energy in a larger supercell of 100 atoms at four k-points", "program": "Our DFT code, after the semilocal runs in VASP 6.6.1, with our own scripts for the search, the relaxations and the size correction", "known_error": "As it's run here, against 9 measured levels of interstitials (all in Si or Ge), this method was 0.13 eV off on average, or 12% of the gap (28% at worst), where guessing mid-gap is 26% off. Any that it didn't find in the gap (2) count as at its edge. That missed our pass mark, since it lacked over a fifth of the levels. It gave no value for 1 more. As it's run here, against 33 measured levels of 4d and 5d metals on a site (21 in Si or Ge), this method was 0.12 eV off on average, or 10% of the gap (32% at worst), and mostly too high, where guessing mid-gap is 26% off. Any that it didn't find in the gap (6) count as at its edge. That passed our mark. For impurities of all sorts it missed our pass mark in Ge, since it lacked over a fifth of the levels and it often mistook the change from one guest to another: 30 levels were 24% of the gap off on average, and mostly too high. The tests of the method as it's run here weren't blind: the calculation, and our rules for which values count, were refined after results on those cases had been seen, though nothing was fitted to them."}, "values": {"stable_charges": null, "transition_levels": null}}, "DD-RSH-CAM": {"method": {"name": "DD-RSH-CAM supercell at one k-point, with the atoms relaxed from where r²SCAN+rVV10 left them after a search in PBEsol, and corrected for its size, with r²SCAN+rVV10's changes of energy in a larger supercell of 100 atoms at four k-points", "program": "Our DFT code, after the semilocal runs in VASP 6.6.1, with our own scripts for the search, the relaxations and the size correction", "known_error": "As it's run here, against 9 measured levels of interstitials (all in Si or Ge), this method was 0.23 eV off on average, or 20% of the gap (54% at worst), and mostly too high, where guessing mid-gap is 26% off. Any that it didn't find in the gap (2) count as at its edge. That missed our pass mark, since it lacked over a fifth of the levels. It gave no value for 1 more. As it's run here, against 31 measured levels of 4d and 5d metals on a site (21 in Si or Ge), this method was 0.17 eV off on average, or 13% of the gap (32% at worst), and mostly too high, where guessing mid-gap is 25% off. Any that it didn't find in the gap (6) count as at its edge. That passed our mark. It gave no value for 2 more. For impurities of all sorts it missed our pass mark in Ge, since it lacked over a fifth of the levels and it often mistook the change from one guest to another: 30 levels were 23% of the gap off on average, and mostly too high. The tests of the method as it's run here weren't blind: the calculation, and our rules for which values count, were refined after results on those cases had been seen, though nothing was fitted to them."}, "values": {"stable_charges": null, "transition_levels": null}}}, "formation_energy_from_the_elements_in_mid_gap": {"about": "The guest comes from its element at 0 K, and any atom that it replaces returns to its own, so no compound limits their chemical potentials. The Fermi level is in the middle of HSE06's gap, and each method has its own lowest charge there. The elements have r²SCAN's structures and magnetic orders in each method, but for weak moments and moves worth under 0.05 eV, and any change that r²SCAN found in a larger supercell is added in each. Unless it's noted otherwise, the r²SCAN and rev-vdW-DF2 values are VASP's, shifted by our DFT code's difference from it on single points in r²SCAN. The HSE06 value comes from the same code and supercells as its levels, with no dispersion forces. The rev-vdW-DF2 value comes from single points in VASP on r²SCAN's structures and spins, at each charge within 0.5 eV of the lowest in r²SCAN. HSE06's and rev-vdW-DF2's formation energies haven't been checked against measurements.", "r²SCAN+rVV10": {"program": "VASP, shifted towards our DFT code", "charge": 1, "energy_eV": 0.43}, "HSE06": {"no_value": "It isn't settled in this method."}, "rev-vdW-DF2": {"program": "VASP, shifted towards our DFT code", "charge": 1, "energy_eV": 0.45}, "agreement": {"on_the_sign": "they agree", "spread_eV": 0.02, "spread_as_percent_of_the_mean_size": 5}}, "explaining_quantities": {"about": "These are for the first supercell, and the charges that came out stable, except those whose energy is only an estimate. Each functional relaxes from the last one's structure, and stops once it's predicted to gain under 8 meV more (16 in r²SCAN, after its first step), so distances may be a few hundredths of an Å off its own minimum, or still the last one's. One k-point can split bonds that should be equal, by as much as 6% for a soft centre in a narrow gap, and so a splitting of that size doesn't show a real distortion. A guest's move off its site may be false too. Orbitals are Kohn–Sham ones at the supercell's one k-point, which misses the band edges, and count from that functional's own valence-band top with no correction for the cell's charge, so they aren't transition levels. The nearest atoms needn't all be bonded.", "host_band_edges_on_r²SCAN+rVV10's_structure_with_the_mean_potentials_aligned": {"r²SCAN+rVV10": {"valence_band_top_eV": 0.0, "conduction_band_bottom_eV": 0.74}, "HSE06": {"valence_band_top_eV": -0.15, "conduction_band_bottom_eV": 0.91}}, "host_static_permittivity_in_r²SCAN_principal_values": [13.2, 77.5, 100.7], "r²SCAN+rVV10": {"moments_and_shares": "within VASP's atomic spheres", "by_charge": {"+1": {"nearest_atoms_Å": {"Se": [2.73, 2.74, 2.74, 2.74, 2.79, 2.83], "As": [3.18, 3.2]}, "largest_move_of_a_host_atom_Å": 0.2, "the_cell's_moment_μB": 0, "highest_filled_orbital": {"eV": -0.07, "percent_on_the_guest": 4}, "lowest_empty_orbital": {"eV": 0.99, "percent_on_the_guest": 0}}, "-3": {"nearest_atoms_Å": {"Se": [2.58, 2.61, 2.69, 2.7], "As": [3.04]}, "largest_move_of_a_host_atom_Å": 4.66, "the_cell's_moment_μB": 0, "highest_filled_orbital": {"eV": 0.03, "percent_on_the_guest": 6}, "lowest_empty_orbital": {"eV": 1.29, "percent_on_the_guest": 1}}}}}, "structure": {"host": {"relaxed_in": "r²SCAN+rVV10", "relaxed_by": "our DFT code", "cell": {"a": 13.681, "b": 3.733, "c": 9.505, "beta": 94.74}, "sites": [["As", "4i", 0.1153, 0, 0.4327], ["As", "4i", 0.2954, 0, 0.8623], ["Se", "4i", 0.131, 0, 0.966], ["Se", "4i", 0.2728, 0, 0.3345], ["Se", "4i", 0.4666, 0, 0.7111]], "starting_structure": "a measured one from the Crystallography Open Database"}, "defect_in_r²SCAN+rVV10": {"supercell_vectors_Å": [[-0.808, 0.0, 9.471], [6.841, -9.333, 0.016], [6.841, 9.333, 0.016]], "the_16_nearest_atoms_from_the_guest_by_charge_Å": {"+1": [["Se", -1.94, 1.91, 0.3], ["Se", -1.94, -1.91, 0.3], ["Se", 1.93, 1.91, -0.37], ["Se", 1.93, -1.91, -0.37], ["Se", 0.24, 0.0, 2.78], ["Se", -0.26, 0.0, -2.82], ["As", 2.89, 0.0, 1.32], ["As", -2.89, -0.01, -1.39], ["Se", 0.23, 3.68, 2.65], ["Se", 0.23, -3.69, 2.66], ["Se", -0.23, 3.68, -2.71], ["Se", -0.23, -3.69, -2.72], ["As", 1.26, 1.89, 4.06], ["As", 1.26, -1.89, 4.06], ["Se", -3.48, 0.0, 3.13], ["As", -1.27, 1.88, -4.12]], "-3": [["Se", 0.66, -2.24, 1.08], ["Se", 0.77, 2.09, 1.35], ["Se", -2.62, 0.0, 0.59], ["Se", 0.88, 0.61, -2.47], ["As", 2.69, -0.62, -1.27], ["As", -1.83, 1.73, 2.32], ["As", -1.98, -1.82, 2.15], ["Se", -1.76, -1.84, -2.58], ["As", -0.16, 3.64, -0.16], ["Se", -2.08, 1.79, -2.5], ["As", -0.4, -3.82, -0.37], ["Se", 1.72, -2.28, -2.84], ["Se", -1.05, -0.12, 3.99], ["Se", 2.46, -0.02, 3.48], ["Se", -2.51, 3.61, 0.54], ["Se", 4.06, 1.81, 0.58]]}}}, "notes": {"on all the methods": ["Charges from +3 to −3 were calculated, in a supercell of 50 atoms whose images lie 9.5 Å apart. There, at one mean-value k-point, away from Γ, VASP relaxed 181 defect structures with PBEsol, and then, with r²SCAN+rVV10, the best at each charge that the defect held. A relaxation stops, often at its first step in the second functional, once it is predicted to gain under 4 meV more in the first or 8 meV in the second (16 after its first step), and that gain is counted. One that runs out of steps may have up to 50 meV left. The size correction (after Kumagai and Oba) uses a static permittivity of 13 to 101 by axis. Of the structures in PBEsol, 108 began from random places, at charges of +1, 0, −1, −2 and −3, and 35 of these came to no usable end. An earlier best structure at each such charge was also relaxed further in PBEsol, towards a tolerance of 0.2 meV. Where PBEsol left other forms near the best there, the lowest few were relaxed in r²SCAN+rVV10 too. Last, 13 in PBEsol began from the best structure of a nearby charge. That stage, with its finds carried to nearby charges, lowered the first supercell's own state by 0.16 eV at 0 and 0.26 eV at −1. Since the first supercell's size can decide between close structures, three more of them, at charges of −1 and −3, were relaxed in r²SCAN+rVV10 in a larger one too. For the charge −1 such a structure lies 0.29 eV (28% of HSE06's gap) below the earlier choice there, and 0.12 eV above it in the first supercell. It takes that one's place in both cells. Unless it was supplied later, a structure that was replaced didn't go on to the hybrids, in which it could be the lower. After all that, two more structures were supplied, since other runs of ours suggested a lower state or a further stable charge. At −2 there was one that we had reached by relaxations, at this charge or others, from a starting structure with the guest in a host atom's place and that atom beside it. At −3 there was one that we had reached by relaxations, at this charge or others, from a structure that our searches by DFT had found for another guest in this crystal. Each was relaxed in r²SCAN+rVV10 in the first supercell and, if it was sound there, in the larger one, which decides. That lowered r²SCAN+rVV10's own state by 0.25 eV at −2 and 0.53 eV at −3. Each form that we had reached so was also tried in PBEsol at any nearby charge where it seemed promising, and only the best were supplied.", "But for what was supplied, only its likeliest places and some random ones were calculated, so a lower one may have been missed.", "A guest that takes a host atom's site, and leaves that atom between the others, can count as this defect too, but the search often misses such forms. The values aren't compared with those of the two as separate defects, which may cost less.", "Every value leaves out spin–orbit coupling, which in r²SCAN+rVV10 hardly changes the host's gap.", "The host was relaxed with its symmetry kept. On a coarser k-mesh that both codes took, VASP's gap with the supercell's PAW files differs from our DFT code's in HSE06 by −0.013 eV (−1.2%), and in DD-RSH-CAM by +0.009 eV (+0.9%).", "DD-RSH-CAM's share of exact exchange comes from the electronic permittivity in r²SCAN, and wasn't made self-consistent. Fitted to the screening in the random-phase approximation on r²SCAN's bands, its inverse range is 1.22 Å⁻¹.", "The search can still miss a lower structure. In 91 settled defects of a random sample, twelve further random starting structures at each charge that they held lowered the least energy at some Fermi level by over 0.1 eV in 11, in r²SCAN's first supercell. The median of those falls was 0.4 eV (17% of the gap), and the largest 1.9 eV. Counting unstable charges too, 27 of 424 states fell by over 0.1 eV. This record's search had one more round than was tested there, and how often that still misses a structure wasn't measured.", "At a charge of 0 and −1, the search's last stage replaced its earlier state, for a gain of under 0.5 eV. That earlier state could still be the lower in a larger supercell or a hybrid.", "To scale any error here, 0.1 eV is 9.4% of this crystal's gap in HSE06. The tests and other runs of ours that the methods' notes cite mostly used earlier builds of the programs."], "on r²SCAN+rVV10": ["Aligned by the mean electrostatic potential, HSE06's valence-band top lies 0.15 eV below r²SCAN+rVV10's, and its conduction-band bottom 0.17 eV above r²SCAN+rVV10's, whose gap is 0.74 eV with the supercell's settings. Unless it is said below, a deep level stays put while those edges move, so its depth changes by that edge's shift.", "With r²SCAN+rVV10, VASP also relaxed the states that are stable or nearly so in a larger supercell, of 100 atoms whose images lie 13.7 Å apart, and corrected them likewise. That changed their energies by −0.06 eV at +1, +0.15 eV at 0, −0.13 eV at −1, +0.23 eV at −2 and +0.31 eV at −3. In that cell they and the perfect crystal were last relaxed with four k-points in place of one, which by itself changed their energies by up to 0.07 eV, except that a state with a trapped or a widely spread carrier kept one, and takes that change from a state without it. The results include those changes, while the structures are the first cell's. Any other charge takes the change of the nearest one that was repeated, or of that one's earlier structure where the larger cell chose another. Counting from the valence-band top, and with the structures that the larger cell chose, the first cell alone gave (+1/−3) at 0.72 eV.", "The level (+1/−3) takes more than one electron at once (negative U), and there the charge 0 lies 0.25 eV higher by a hydrogen-like estimate, −1 lies 0.03 eV higher and −2 lies 0.52 eV higher.", "At a charge of +1, it has 6 Se at 2.73 to 2.83 Å and 2 As at 3.18 to 3.20 Å. At a charge of −3, it has 4 Se at 2.58 to 2.70 Å and 1 As at 3.04 Å, and one As atom has moved 4.7 Å away from it.", "At a charge of −1 it or the atoms near it can rearrange, but the best such structure that was found misses being stable by 0.03 eV where it comes nearest: it has 6 Se at 2.67 to 2.96 Å and 1 As at 3.18 Å.", "From its element at 0 K, whatever else that would form, it costs 0.16 eV less.", "Where Ag has a partly filled d or f shell, its levels are less sure, since r²SCAN misplaces such a shell. That near the conduction-band bottom, and at so high a charge, (+1/−3) may not lie in the gap at all, given the error of the correction for the cell's size.", "At a charge of +2, where it isn't stable, the last carriers may be the band's own, which only so small a cell holds near the defect.", "The chemical potentials rest on energies at 0 K in r²SCAN+rVV10, by our DFT code, of the elements, the host and any competing phases, each relaxed within its symmetry and searched for lower magnetic states in small cells. Those phases were picked from lists of known and predicted crystals by earlier calculations and learned potentials' estimates, so one may have been missed. Unmeasured cells that seem to be only the host with a little of the guest weren't counted.", "By these energies, which may misrank them, this crystal lies at least 14 meV per atom above another form of its formula. Competing phases that are at least four fifths that formula were raised by as much for that part of their atoms, or that difference would count many times over.", "At a charge of −3 it has in effect taken one As's site in the first supercell, so the atom without a site is the host's.", "Only the nearest neighbours are listed, so longer bonds may be left out."], "on HSE06": ["Our DFT code then relaxed the perfect cell and six of the defect's structures in HSE06, on the same lattice but without dispersion forces. The perfect cell's atoms moved by up to 0.03 Å, which gained 0.09 eV, and the defect's structures were given the same moves beforehand. The valence-band top and the gap of 1.02 eV are HSE06's by our DFT code for the crystal's own cell, whose atoms were relaxed likewise, but on a k-mesh and with its symmetry kept. That narrowed the gap by 0.04 eV.", "At each structure's end our DFT code searched for a lower electronic state, with the net spin free. The atoms were held in that search, so it can miss a state that is lower only once they have moved. For the states that count it found none more than 0.03 eV lower.", "This hybrid was run on no supplied structure.", "With r²SCAN+rVV10, VASP also relaxed the states that are stable or nearly so in a larger supercell, of 100 atoms whose images lie 13.7 Å apart, and corrected them likewise. That changed their energies by −0.06 eV at +1, +0.15 eV at 0, −0.13 eV at −1, +0.23 eV at −2 and +0.31 eV at −3. In that cell they and the perfect crystal were last relaxed with four k-points in place of one, which by itself changed their energies by up to 0.07 eV, except that a state with a trapped or a widely spread carrier kept one, and takes that change from a state without it. HSE06 wasn't run in that cell, and its energies at those charges are given the same changes. Any other charge takes the change of the nearest one that was repeated, or of that one's earlier structure where the larger cell chose another.", "Its levels in HSE06 aren't settled, since not every run finished soundly.", "Counting from the valence-band top, the study from r²SCAN+rVV10's energies, in HSE06's gap of 1.06 eV on r²SCAN's structure, has (+1/−3) at 0.81 eV.", "These further numbers aren't settled. States at a charge of −2 and −3 aren't counted, since in the hybrid even the atoms far from the defect moved a long way. If they are counted, then by HSE06's own states, at +2, +1, 0, −1, −2 and −3, (+1/−1) lies 0.18 eV below the conduction-band bottom, (−1/−3) lies 0.04 eV below the conduction-band bottom and the uncounted state at a charge of −2 misses being stable by 0.27 eV."], "on DD-RSH-CAM": ["Our DFT code then relaxed the perfect cell and six of the defect's structures in DD-RSH-CAM, on the same lattice but without dispersion forces. The perfect cell's atoms moved by up to 0.02 Å, which gained 0.05 eV, and the defect's structures were given the same moves beforehand. The valence-band top and the gap of 0.94 eV are DD-RSH-CAM's by our DFT code for the crystal's own cell, whose atoms were relaxed likewise, but on a k-mesh and with its symmetry kept. That narrowed the gap by 0.02 eV. DD-RSH-CAM's share of exact exchange falls from 100% at short range to 6% at long range, which is the inverse of the crystal's electronic permittivity, and is half way between at 0.4 Å.", "At each structure's end our DFT code searched for a lower electronic state, with the net spin free. The atoms were held in that search, so it can miss a state that is lower only once they have moved. For the states that count it found none more than 0.03 eV lower.", "This hybrid was run on no supplied structure.", "With r²SCAN+rVV10, VASP also relaxed the states that are stable or nearly so in a larger supercell, of 100 atoms whose images lie 13.7 Å apart, and corrected them likewise. That changed their energies by −0.06 eV at +1, +0.15 eV at 0, −0.13 eV at −1, +0.23 eV at −2 and +0.31 eV at −3. In that cell they and the perfect crystal were last relaxed with four k-points in place of one, which by itself changed their energies by up to 0.07 eV, except that a state with a trapped or a widely spread carrier kept one, and takes that change from a state without it. DD-RSH-CAM wasn't run in that cell, and its energies at those charges are given the same changes. Any other charge takes the change of the nearest one that was repeated, or of that one's earlier structure where the larger cell chose another.", "Its levels in DD-RSH-CAM aren't settled, since not every run finished soundly.", "Counting from the valence-band top, the study from r²SCAN+rVV10's energies, in HSE06's gap of 1.1 eV, has (+1/−3) at 0.81 eV. That puts (+1/−3) 0.25 eV below HSE06's conduction-band bottom.", "These further numbers aren't settled. A state at a charge of −2 isn't counted, since in the hybrid even the atoms far from the defect moved a long way. If it is counted, then by DD-RSH-CAM's own states, at +2, +1, 0, −1, −2 and −3, (+1/−1) lies 0.12 eV below the conduction-band bottom, and the uncounted state at a charge of −2 misses being stable by 0.41 eV."]}, "run_times": ["HSE06 single point, with a search for lower states, in our DFT code (50 atoms): 201 s on 8 vCPUs (Intel Xeon).", "HSE06 relaxation, with a search for lower states, in our DFT code, 7 runs (50 to 51 atoms): 228 to 3,757 s each on 8 vCPUs (AMD EPYC, Intel Xeon).", "HSE06 band edges of the host in our DFT code, 2 runs (10 atoms): 59 to 85 s each on 16 vCPUs (Intel Xeon).", "HSE06 relaxation of the host's own cell in our DFT code (10 atoms): 69 s on 8 vCPUs (AMD EPYC).", "DD-RSH-CAM single point, with a search for lower states, in our DFT code (50 atoms): 426 s on 8 vCPUs (Intel Xeon).", "DD-RSH-CAM relaxation, with a search for lower states, in our DFT code, 7 runs (50 to 51 atoms): 607 to 1,819 s each on 8 vCPUs (AMD EPYC, Intel Xeon).", "DD-RSH-CAM band edges of the host in our DFT code, 2 runs (10 atoms): 74 to 125 s each on 16 vCPUs (Intel Xeon).", "DD-RSH-CAM relaxation of the host's own cell in our DFT code (10 atoms): 66 s on 8 vCPUs (AMD EPYC).", "r²SCAN+rVV10 single point, with a search for lower states, in our DFT code, 3 runs (50 to 51 atoms): 43 to 71 s each on 8 vCPUs (AMD EPYC, AMD EPYC 9755).", "r²SCAN+rVV10 single point of a reference in our DFT code (1 atoms): 4 s on 8 vCPUs (AMD EPYC)."]}